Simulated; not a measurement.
{"title": "Selective deposition: Hf(NMe₂)₄ [tetrakis(dimethylamido)hafnium] on a layer of the inhibitor tBuCOOH [pivalic acid] on bare Ru(0001)", "layer": {"each_molecule_binds_by": "tBuCOOH → C₅H₉O₂* + ½ H₂", "molecules_in_the_full_cell": 6, "molecules_per_nm2": 3.8, "note": "The layer is taken as given here, whether or not it would form and last at a process's temperature."}, "notation": "A star marks what is bound to the surface, and an inhibitor's group is written as its formula in square brackets.", "series": [{"series": "Selective deposition: Hf(NMe₂)₄ [tetrakis(dimethylamido)hafnium] on a layer of tBuCOOH [pivalic acid] on each surface", "what_changes": "the surface"}, {"series": "Selective deposition: each precursor on a layer of tBuCOOH [pivalic acid] on bare Ru(0001)", "what_changes": "the precursor"}, {"series": "Selective deposition: Hf(NMe₂)₄ [tetrakis(dimethylamido)hafnium] on a layer of each inhibitor on bare Ru(0001)", "what_changes": "the inhibitor"}], "method": {"slab": "The slab was cut from the bulk crystal, with 4 atomic layers. The lowest 2 are held at the bulk's places. Its pattern was then repeated in a wider cell. Learned potentials proposed the layer's packing. For this record DFT relaxed all but the 50 held atoms of the slab's 196 (Ru₁₀₀C₃₀H₅₄O₁₂), in a periodic cell of 13.49 by 13.49 Å at 120° (1.57 nm²) that is 32.5 Å high. Those atoms and that height are the full layer's.", "dft": "Plane-wave PAW DFT, with a cutoff of 540 eV (around which the plane waves fade out), a 2×2 mesh of k-points shifted from Γ by 0.5 and 0.5 of a step, Gaussian smearing of 0.2 eV and a dipole correction. Each gas is one molecule in a box, at the same cutoff. Structures were converged on r²SCAN+rVV10's own forces, to 0.05 eV/Å, or at worst 0.1, unless a doubt says otherwise, by our optimiser, in which a learned potential only chooses the next point. Each energy is then a single point with a search for lower electronic states, magnetic ones included. The values in optB88-vdW and rev-vdW-DF2 are such single points on r²SCAN+rVV10's structures, and not those methods' own minima or saddles.", "search": "The structures were proposed by the potential PET-MAD (PET-MAD-S 1.6, learned from r²SCAN without spin), with D3(BJ) added. For binding, the whole precursor was dropped on the layer from up to 24 starts, and the lowest were briefly annealed with the layer. A reaction's own start counts as bound too, unless the potential's way in to it has a hump that would hinder it. A lower start behind such a hump is noted, or listed as a reaction if it binds by over 1.8 eV. Each search's energies count from the lowest, in DFT, of a few forms of the layer alone, among them any lower one that it had itself made. These reactions were searched, unless a note says otherwise: the sort that is fastest on the clean face and up to two others, at the roomiest places that the layer leaves, and the likeliest of a few sorts of attack on the inhibitor. For each, the precursor was lowered into the layer from up to 24 starts, held with its bonds half made, and annealed. The lowest structures were climbed to saddles, or scanned along those bonds. Where the top was low, the precursor was also drawn back out by stages, to look for a higher point on its way in. DFT then converged the best path's top and its products, but didn't follow the path between them. A saddle has a negative curvature in DFT along the reacting bonds, and may have soft unstable motions besides. Where none was reached, the top is a structure that springs held, without the springs' energy, which can lie above or below the true saddle. Where the way in has a top too, the values are for the one whose free energy at 500 K is estimated to be higher, and each rate takes whichever is higher by its own method and temperature. One search or more was repeated with springs that keep the face's reacting atoms or the attacked inhibitor in place, as its first path had strayed. That can also bar a real path, such as one that pulls an atom out of the face. A second learned potential also annealed some of the best structures, and its structure is used where DFT found that clearly lower. A lower pose or path, or another reaction altogether, may exist.", "states": "All of these are r²SCAN+rVV10's, unless a key names another method. An atom's number is its place in the cell, and a bonded neighbour is any atom within about 1.3 times the sum of the covalent radii, which at a saddle can be a mere contact. Energies count from the surface before the step, with any arriving gas far away. The dipole is the whole cell's, and is positive where its positive end is on top. The room above a site is the mean distance to the inhibitors' nearest heavy atom from points 1.5, 3 and 4.5 Å above it, each counted up to 6 Å. Positions are those of the precursor and the atoms that hold it, with the vacuum along +z.", "rates": "Rates are by transition-state theory, from each named method's energies on r²SCAN+rVV10's structures, with a value for each temperature. The spread is the range of the methods' logarithms. rev-vdW-DF2 and optB88-vdW are close kin, so their agreement shows little. Gases are ideal, with their translation, rigid rotation, symmetry number and spin. Estimated vibrations come from a rule of ours, which turns a gas's rigid motions into soft vibrations and is fitted to calculated ones, so their prefactors are only typical ones. On 919 calculated states, most of them outside that fit, it misses the free energy's thermal part by 12% on average (about 13-fold in a rate at 280 °C), and by far more with bulky ligands, so it's shifted to match a like calculated state where there is one. For a bulky precursor that is bonded or reacting on an insulator's layer, that shift instead comes from fits of ours to how tightly its structure is held, made on about 4,000 calculated states. With each face left out in turn, they miss those states' thermal part by 5% on average (about threefold in a rate at 250 °C). They're less sure in the most crowded states, and at a top that is no saddle. On a conductor's layer the same fits are used, and are less sure, since they were made on insulators. They're corrected there by half of their mean miss on the clean face, for that precursor or else for others. Every site is taken to cover 0.2 nm², to match the calculated one, to ignore its neighbours and to trap each molecule that strikes it while it's empty. Desorption follows from that by detailed balance. “At once” marks a constant over kT/h, about 10¹³ s⁻¹, where this theory fails and no spread is given. A reaction's rate is how fast an unreacted site is converted for good, if that were its only reaction. A product can fall back until its by-product leaves, or until a further step uses it up, which is assumed to take a second. Only the time that a site spends unreacted is counted, so a rate can exceed that step's. An H atom that splits off an arriving molecule on a metal is assumed not to return. The rate includes the wait for a molecule, so it can't exceed the collisions, and methods that all reach that limit may still differ on the barrier. Tunnelling, other conformers and a weakly bound molecule's free gliding are left out, so the spread isn't the whole error. These are single steps on an ideal face, and not rates of growth."}, "known_errors": ["This method's transition states missed our check against measurements: r²SCAN+rVV10 put 18 of 19, mostly of small molecules on silicon and metals, lower against the gas than experiments do, and was off by 0.38 eV on average (76% of their mean size, or 3.7 decades in a rate at 250 °C), and rev-vdW-DF2 by 0.30 eV (59%). A second check judged r²SCAN+rVV10's mean errors by pass marks that we fixed beforehand. Its measurements are mostly of small molecules, and its desorptions mostly of weakly bound ones, near 200 K. The 55 free-energy barriers to desorption from metals were 22% off, mostly too high, which passes, but is no better than guessing one value for all (rev-vdW-DF2 was 30% off, mostly too low, and misses). Without Au and Ag r²SCAN+rVV10's error is 32%, which would miss. The 31 on bare oxides and graphite were 18% off, which passes (rev-vdW-DF2 was 29% off, and misses). The 20 prefactors of desorption were 1.5 decades off, mostly too high, which only just passes, but is no better than guessing one value for all. The 16 free-energy barriers to a first reaction on metals were 26% off, mostly too low, which misses (rev-vdW-DF2 was 26% off, mostly too low, and misses). The 14 free-energy barriers to a layer's decomposition on metals were 51% off, mostly too high, which misses, and is no better than guessing one value for all (rev-vdW-DF2 was 50% off, and misses). The worst was four times too high, in a perfect layer that left its fragments no free site, and 3 more layers gave no value. The 10 chances that a precursor reacts at a collision were 4.2 decades off, too high in 8, which misses, and is no better than guessing one value for all (rev-vdW-DF2 was 4.0 decades off, too high in 8, and misses). About half of those references are our estimates from the dose that saturates a face, whereas the calculation is for its best site. The 12 chances that H₂ or CH₄ reacts at a collision with a metal were 1.6 decades off, too high in 12, which passes (rev-vdW-DF2 was 1.0 decades off, too high in 10, and passes). The 43 full layers' densities were 27% off, which misses. On metals the outcome was right for 42 of 43 molecules that react on heating, and 18 of 27 that leave whole, which misses. Another 5 of its slowest cases hadn't ended. No rate was checked for a precursor of Mo, Ru or Hf, on a native oxide, or for any precursor on a layer.", "The layer is one packing in a small periodic cell, on an ideal slab, and a missing molecule repeats in every cell. A real layer has a range of gaps, and boundaries and dirt, and can spread aside to make room. A co-reactant can also change it, as by hydrolysing a silane's remaining ligands. So these numbers don't say whether a real film grows. No barrier in a layer has been checked against a measurement.", "Forty cases on layers were searched again, from another seed and with twice the effort. In r²SCAN+rVV10, 76 bound states moved by 0.06 eV on average (5% of the binding), and three were lower by 0.2 to 0.9 eV. 126 reactions' tops moved by 0.15 eV (13% of their mean distance from the gas's level): 12 were lower by 0.2 to 1.3 eV, and 14 higher by 0.2 to 1.0. So the fastest rate at 250 °C moved over a hundredfold on 17 of 75 faces. Both searches share their potentials and their rules for sites, and can miss the same path.", "Outside the rates, energies are electronic ones, extrapolated to no smearing, with no zero-point, thermal or entropy terms and no spin–orbit coupling. They hold for this slab and coverage, and the slab's size wasn't varied for this case.", "These are calculated steps on ideal slabs, and no forecast of whether or where a film grows, even where the methods agree. A rule that we built on such steps called 22 of 50 published cases of selective deposition rightly (44%), where always saying “no selectivity” gets 25."], "on_the_full_layer": {"the_layer_alone": {"room_above_the_roomiest_site_Å": 2.7, "work_function_eV": 3.74, "dipole_e_Å": 1.2}, "binding": {"value": {"quantity": "adsorption energy of the whole precursor, which is negative where it binds", "eV": {"r²SCAN+rVV10": -0.68, "optB88-vdW": -0.87, "rev-vdW-DF2": -0.57}, "agreement": "The slab's 3 methods with dispersion agree on the sign, and span 0.30 eV, or 44% of r²SCAN+rVV10's value."}, "held_by": "no bond or hydrogen bond, going by distances", "shortest_distances_Å": {"its H to an inhibitor's H": 2.19}, "height_of_its_Hf_above_the_undisturbed_layer's_highest_heavy_atom_Å": 3.6, "bader_charge_of_the_bound_molecule_e": 0.01}, "reactions": [{"sort": "scission of one of its C–H bonds", "equation": "Hf(NMe₂)₄ → C₈H₂₃HfN₄* + H*, by C–H scission", "outcome": "DFT converged a saddle, which in the learned potential leads from the whole precursor to the products. On the way in between the inhibitors, the potential found no hump that lay above both its own top of the reaction and a level 1.1 eV under the gas.", "values": [{"quantity": "energy of the saddle, from the layer and the gas apart", "eV": {"r²SCAN+rVV10": 0.76, "optB88-vdW": 0.74, "rev-vdW-DF2": 1.11}, "agreement": "The slab's 3 methods with dispersion agree on the sign, and span 0.37 eV, or 49% of r²SCAN+rVV10's value."}, {"quantity": "barrier, from the bound precursor to the saddle", "eV": {"r²SCAN+rVV10": 1.44, "optB88-vdW": 1.61, "rev-vdW-DF2": 1.69}, "agreement": "The slab's 3 methods with dispersion span 0.25 eV, or 17% of r²SCAN+rVV10's value."}, {"quantity": "that top less the same reaction's on the clean face, each from its own reactants apart, in its own cell and at its own best site, which needn't be the same one", "eV": {"r²SCAN+rVV10": 4.33, "optB88-vdW": 3.46, "rev-vdW-DF2": 3.95}, "agreement": "The slab's 3 methods with dispersion agree on the sign, and span 0.87 eV, or 20% of r²SCAN+rVV10's value."}, {"quantity": "reaction energy with all the products on the surface, from the layer and the gas apart", "eV": {"r²SCAN+rVV10": 0.28, "optB88-vdW": 0.19, "rev-vdW-DF2": 0.54}, "agreement": "The slab's 3 methods with dispersion agree on the sign, and span 0.35 eV, or 125% of r²SCAN+rVV10's value."}], "states": [{"state": "the reaction's top", "energy_eV": 0.76, "lengths_Å": {"C198–H202": 1.79, "H202–Ru89": 1.81, "C198–Ru89": 3.14}, "height_of_its_Hf_above_the_undisturbed_layer's_highest_heavy_atom_Å": 1.3, "bonded_neighbours_Å": {"Ru89": "H202 1.81, 9 Ru at 2.58 to 2.75", "C198": "H203 1.07, H201 1.08, N199 1.33", "H202": "Ru89 1.81"}, "bader_charges_e": {"Ru89": 0.02, "C198": 0.58, "H202": -0.2}, "work_function_eV": 2.83, "dipole_e_Å": 1.97}, {"state": "the products on the surface", "energy_eV": 0.28, "lengths_Å": {"C198–H202": 2.97, "H202–Ru89": 1.89, "C198–Ru89": 3.98}, "height_of_its_Hf_above_the_undisturbed_layer's_highest_heavy_atom_Å": 2.0, "bonded_neighbours_Å": {"Ru89": "H202 1.89, 9 Ru at 2.56 to 2.72", "C198": "H203 1.08, H201 1.09, N199 1.29", "H202": "Ru89 1.89, Ru90 1.89, Ru85 1.91"}, "bader_charges_e": {"Ru89": 0.05, "C198": 0.68, "H202": -0.31}, "work_function_eV": 2.3, "dipole_e_Å": 2.44}], "positions_Å": {"the reaction's top": "Ru89 1.28 5.43 12.36; Hf197 0.33 5.03 18.67; C198 1.27 4.98 15.47; N199 0.53 4.61 16.51; C200 0.04 3.24 16.40; H201 1.81 4.21 14.93; H202 0.39 5.23 13.93; H203 1.67 5.97 15.45; H204 -0.92 3.24 15.89; H205 -0.10 2.79 17.39; H206 0.74 2.62 15.84; C207 1.69 4.18 21.13; N208 1.67 3.94 19.69; C209 2.53 2.82 19.36; H210 2.69 4.48 21.47; H211 0.98 4.96 21.41; H212 1.41 3.27 21.68; H213 2.55 2.65 18.29; H214 2.19 1.90 19.85; H215 3.56 3.01 19.69; C216 1.83 7.28 20.08; N217 0.55 6.85 19.56; C218 -0.50 7.67 20.14; H219 2.09 8.30 19.74; H220 2.64 6.62 19.77; H221 1.82 7.31 21.18; H222 -1.49 7.39 19.76; H223 -0.53 7.57 21.24; H224 -0.35 8.73 19.91; C225 -1.34 3.02 20.32; N226 -1.34 4.24 19.53; C227 -2.61 4.92 19.68; H228 -0.44 2.43 20.14; H229 -1.39 3.24 21.40; H230 -2.21 2.40 20.08; H231 -2.64 5.84 19.10; H232 -3.44 4.30 19.33; H233 -2.80 5.18 20.73"}}, {"sort": "scission of its Hf–NMe₂ bond", "equation": "Hf(NMe₂)₄ → Hf(NMe₂)₃* + NMe₂*"}, {"sort": "an attack at the O that anchors the inhibitor, with a ligand going to the face's Ru", "equation": "[C₅H₉O₂]* + Hf(NMe₂)₄ → NMe₂* + [C₅H₉O₂]Hf(NMe₂)₃*", "outcome": "DFT converged a saddle, which in the learned potential leads from the whole precursor to the products. On the way in between the inhibitors, the potential found no hump that lay above both its own top of the reaction and a level 1.1 eV under the gas.", "doubts": ["Some of these results are doubtful; see the notes after them."], "values": [{"quantity": "energy of the saddle, from the layer and the gas apart", "eV": {"r²SCAN+rVV10": 1.54, "optB88-vdW": 1.69, "rev-vdW-DF2": 2.03}, "agreement": "The slab's 3 methods with dispersion agree on the sign, and span 0.49 eV, or 32% of r²SCAN+rVV10's value."}, {"quantity": "barrier, from the bound precursor to the saddle", "eV": {"r²SCAN+rVV10": 2.22, "optB88-vdW": 2.57, "rev-vdW-DF2": 2.61}, "agreement": "The slab's 3 methods with dispersion span 0.39 eV, or 18% of r²SCAN+rVV10's value."}, {"quantity": "reaction energy with all the products on the surface, from the layer and the gas apart", "eV": {"r²SCAN+rVV10": -0.91, "optB88-vdW": -0.8, "rev-vdW-DF2": -0.48}, "agreement": "The slab's 3 methods with dispersion agree on the sign, and span 0.43 eV, or 47% of r²SCAN+rVV10's value."}], "states": [{"state": "the reaction's top", "energy_eV": 1.54, "lengths_Å": {"Hf197–O171": 2.08, "Hf197–N199": 3.07, "N199–Ru85": 3.14}, "height_of_its_Hf_above_the_undisturbed_layer's_highest_heavy_atom_Å": 0.8, "bonded_neighbours_Å": {"Ru85": "9 Ru at 2.58 to 2.73", "O171": "C169 1.28, Hf197 2.08", "Hf197": "N208 2.03, N217 2.05, N226 2.09, O171 2.08, C152 2.87", "N199": "C198 1.39, C200 1.40"}, "bader_charges_e": {"Ru85": 0.07, "O171": -1.31, "Hf197": 2.51, "N199": -1.12}, "work_function_eV": 3.39, "dipole_e_Å": 1.48}, {"state": "the products on the surface", "energy_eV": -0.91, "lengths_Å": {"Hf197–O171": 2.04, "Hf197–N199": 5.75, "N199–Ru85": 2.14}, "height_of_its_Hf_above_the_undisturbed_layer's_highest_heavy_atom_Å": 1.6, "bonded_neighbours_Å": {"Ru85": "N199 2.14, 9 Ru at 2.58 to 2.77", "O171": "C169 1.31, Hf197 2.04", "Hf197": "N226 2.00, N208 2.03, N217 2.03, O171 2.04", "N199": "C198 1.45, C200 1.45, Ru89 2.10, Ru85 2.14"}, "bader_charges_e": {"Ru85": 0.17, "O171": -1.29, "Hf197": 2.45, "N199": -1.07}, "work_function_eV": 2.84, "dipole_e_Å": 1.97}], "notes_on_the_results": {"doubts": ["Its product is a neutral HfC₁₁H₂₇N₃O₂ with no bond to the face or the layer, which could desorb. That wasn't calculated, so its rate isn't that of anything's staying, and leaves out any escape before that product falls back.", "Its product's acid group has another O that could also bond to the Hf. That chelate wasn't searched for, and may be lower."]}}], "rates": {"celsius": [150, 250, 350], "gas_pressure_Pa": 10, "log10_collisions_with_a_site_per_second": [4.1, 4.1, 4.0], "the_whole_molecule": {"vibrations": "estimated", "entropy_of_adsorption_J_per_mol_K_at_250_C_and_1_bar": -215, "desorption": {"log10_rate_constant_per_second": {"r²SCAN+rVV10": [12.3, "at once", "at once"], "rev-vdW-DF2": ["at once", "at once", "at once"], "optB88-vdW": [10.0, 11.8, 12.9]}}, "log10_share_of_sites_taken_if_it_did_not_react": {"r²SCAN+rVV10": [-8.2, -9.5, -10.4], "rev-vdW-DF2": [-9.5, -10.6, -11.3], "optB88-vdW": [-5.9, -7.7, -8.9], "spread": [3.6, 2.9, 2.4]}}, "reactions": [{"equation": "Hf(NMe₂)₄ → C₈H₂₃HfN₄* + H*, by C–H scission", "note": "By r²SCAN+rVV10 at 150 °C its H could return within a second, so its rate holds only if that H is carried off.", "vibrations": "estimated", "over_its_transition_state_from_the_bound_molecule": {"log10_prefactor_per_second_at_250_C": 9.5, "arrhenius_activation_energy_eV_at_250_C": {"r²SCAN+rVV10": 1.24, "rev-vdW-DF2": 1.49, "optB88-vdW": 1.41}, "log10_rate_constant_per_second": {"r²SCAN+rVV10": [-5.2, -2.4, -0.5], "rev-vdW-DF2": [-8.2, -4.8, -2.5], "optB88-vdW": [-7.3, -4.1, -1.9], "spread": [3.0, 2.4, 2.0]}}, "log10_reverse_rate_constant_per_second": {"r²SCAN+rVV10": [5.6, 6.8, 7.6], "rev-vdW-DF2": [4.5, 5.8, 6.8], "optB88-vdW": [4.8, 6.1, 7.0], "spread": [1.1, 1.0, 0.8]}, "log10_chance_that_a_colliding_molecule_reacts_before_it_leaves": {"r²SCAN+rVV10": [-17.5, -16.0, -15.0], "rev-vdW-DF2": [-21.8, -19.5, -17.9], "optB88-vdW": [-17.3, -15.8, -14.8], "spread": [4.5, 3.7, 3.1]}, "log10_rate_per_site_per_second_if_it_were_the_only_reaction": {"r²SCAN+rVV10": [-13.4, -12.0, -10.9], "rev-vdW-DF2": [-17.6, -15.4, -13.8], "optB88-vdW": [-13.1, -11.7, -10.8], "spread": [4.5, 3.7, 3.0]}}, {"equation": "Hf(NMe₂)₄ → Hf(NMe₂)₃* + NMe₂*"}, {"equation": "[C₅H₉O₂]* + Hf(NMe₂)₄ → NMe₂* + [C₅H₉O₂]Hf(NMe₂)₃*, where the inhibitor's group is in square brackets", "vibrations": "estimated", "over_its_transition_state_from_the_bound_molecule": {"log10_prefactor_per_second_at_250_C": 8.6, "log10_rate_constant_per_second": {"r²SCAN+rVV10": [-15.4, -10.8, -7.7], "rev-vdW-DF2": [-20.0, -14.5, -10.8], "optB88-vdW": [-19.5, -14.2, -10.5], "spread": [4.6, 3.7, 3.1]}}, "log10_rate_per_site_per_second_if_it_were_the_only_reaction": {"r²SCAN+rVV10": [-23.6, -20.4, -18.1], "rev-vdW-DF2": [-29.4, -25.1, -22.1], "optB88-vdW": [-25.4, -21.8, -19.4], "spread": [5.8, 4.7, 4.0]}}]}}, "on_the_layer_with_one_molecule_missing": {"the_layer_alone": {"room_above_the_roomiest_site_Å": 3.0, "work_function_eV": 3.83, "dipole_e_Å": 1.13}, "binding": {"value": {"quantity": "adsorption energy of the whole precursor, which is negative where it binds", "eV": {"r²SCAN+rVV10": -1.19, "optB88-vdW": -1.27, "rev-vdW-DF2": -0.84}, "agreement": "The slab's 3 methods with dispersion agree on the sign, and span 0.43 eV, or 36% of r²SCAN+rVV10's value."}, "held_by": "no bond or hydrogen bond, going by distances", "shortest_distances_Å": {"its Hf to an inhibitor's H": 2.85}, "height_of_its_Hf_above_the_undisturbed_layer's_highest_heavy_atom_Å": 1.2, "bader_charge_of_the_bound_molecule_e": 0.01}, "reactions": [{"sort": "scission of one of its C–H bonds", "equation": "Hf(NMe₂)₄ → C₈H₂₃HfN₄* + H*, by C–H scission", "outcome": "DFT converged a saddle, which in the learned potential leads from the whole precursor to the products.", "doubts": ["Some of these results are doubtful; see the notes after them."], "values": [{"quantity": "energy of the saddle, from the layer and the gas apart", "eV": {"r²SCAN+rVV10": -0.38, "optB88-vdW": -0.41, "rev-vdW-DF2": -0.02}, "agreement": "The slab's 3 methods with dispersion agree on the sign, and span 0.39 eV, or 103% of r²SCAN+rVV10's value."}, {"quantity": "barrier, from the bound precursor to the saddle", "eV": {"r²SCAN+rVV10": 0.81, "optB88-vdW": 0.86, "rev-vdW-DF2": 0.82}, "agreement": "The slab's 3 methods with dispersion span 0.05 eV, or 6% of r²SCAN+rVV10's value."}, {"quantity": "that top less the same reaction's on the clean face, each from its own reactants apart, in its own cell and at its own best site, which needn't be the same one", "eV": {"r²SCAN+rVV10": 3.2, "optB88-vdW": 2.32, "rev-vdW-DF2": 2.82}, "agreement": "The slab's 3 methods with dispersion agree on the sign, and span 0.88 eV, or 28% of r²SCAN+rVV10's value."}, {"quantity": "reaction energy with all the products on the surface, from the layer and the gas apart", "eV": {"r²SCAN+rVV10": -0.88, "optB88-vdW": -0.62, "rev-vdW-DF2": -0.31}, "agreement": "The slab's 3 methods with dispersion agree on the sign, and span 0.57 eV, or 65% of r²SCAN+rVV10's value."}], "states": [{"state": "the reaction's top", "energy_eV": -0.38, "lengths_Å": {"C182–H185": 1.76, "H185–Ru88": 1.75, "C182–Ru88": 2.64}, "height_of_its_Hf_above_the_undisturbed_layer's_highest_heavy_atom_Å": 0.5, "bonded_neighbours_Å": {"Ru88": "H185 1.75, 9 Ru at 2.59 to 2.75", "C182": "H187 1.08, H186 1.09, N183 1.36", "H185": "Ru88 1.75"}, "bader_charges_e": {"Ru88": 0.03, "C182": 0.43, "H185": -0.17}, "work_function_eV": 3.27, "dipole_e_Å": 1.61}, {"state": "the products on the surface", "energy_eV": -0.88, "lengths_Å": {"C182–H185": 2.86, "H185–Ru88": 1.83, "C182–Ru88": 2.25}, "height_of_its_Hf_above_the_undisturbed_layer's_highest_heavy_atom_Å": 0.0, "bonded_neighbours_Å": {"Ru88": "H185 1.83, C182 2.25, 9 Ru at 2.63 to 2.77", "C182": "H187 1.10, H186 1.16, N183 1.42, Ru88 2.25, Ru92 2.54", "H185": "Ru88 1.83, Ru84 1.89, Ru89 1.92"}, "bader_charges_e": {"Ru88": 0.16, "C182": 0.17, "H185": -0.29}, "work_function_eV": 3.4, "dipole_e_Å": 1.49}], "positions_Å": {"the reaction's top": "Ru88 4.02 5.48 12.37; Hf181 2.89 5.71 17.76; C182 4.09 5.59 15.01; N183 3.79 6.47 16.00; C184 4.42 7.77 15.87; H185 3.11 6.20 13.68; H186 5.11 5.60 14.62; H187 3.65 4.60 15.08; H188 5.47 7.68 15.59; H189 4.34 8.33 16.81; H190 3.92 8.35 15.08; C191 0.57 3.84 18.58; N192 1.36 4.43 17.52; C193 0.87 4.13 16.18; H194 0.58 2.74 18.55; H195 0.94 4.15 19.56; H196 -0.49 4.16 18.51; H197 -0.20 4.35 16.09; H198 1.02 3.08 15.90; H199 1.38 4.74 15.43; C200 5.71 5.63 18.92; N201 4.41 4.99 18.90; C202 4.19 4.18 20.08; H203 5.85 6.27 19.80; H204 5.85 6.25 18.03; H205 6.52 4.89 18.92; H206 3.21 3.70 20.04; H207 4.94 3.38 20.17; H208 4.25 4.77 21.01; C209 3.12 7.92 19.80; N210 2.18 7.05 19.12; C211 0.87 7.13 19.72; H212 4.12 7.85 19.36; H213 2.80 8.97 19.74; H214 3.22 7.67 20.87; H215 0.16 6.50 19.17; H216 0.88 6.80 20.77; H217 0.48 8.16 19.70"}, "notes_on_the_results": {"doubts": ["The search moved inhibitors by up to 2.1 Å across the face, and the energies include that. No barrier to those moves was calculated, so the layer may block more than this shows."]}}, {"sort": "scission of its Hf–NMe₂ bond", "equation": "Hf(NMe₂)₄ → Hf(NMe₂)₃* + NMe₂*"}, {"sort": "an attack at the O that anchors the inhibitor, with a ligand going to the face's Ru", "equation": "[C₅H₉O₂]* + Hf(NMe₂)₄ → NMe₂* + [C₅H₉O₂]Hf(NMe₂)₃*", "outcome": "DFT converged a saddle, which in the learned potential leads from the whole precursor to the products. On the way in between the inhibitors, the potential found no hump that lay above both its own top of the reaction and a level 1.1 eV under the gas.", "doubts": ["Some of these results are doubtful; see the notes after them."], "values": [{"quantity": "energy of the saddle, from the layer and the gas apart", "eV": {"r²SCAN+rVV10": 0.7, "optB88-vdW": 0.97, "rev-vdW-DF2": 1.32}, "agreement": "The slab's 3 methods with dispersion agree on the sign, and span 0.62 eV, or 89% of r²SCAN+rVV10's value."}, {"quantity": "barrier, from the bound precursor to the saddle", "eV": {"r²SCAN+rVV10": 1.89, "optB88-vdW": 2.24, "rev-vdW-DF2": 2.15}, "agreement": "The slab's 3 methods with dispersion span 0.35 eV, or 19% of r²SCAN+rVV10's value."}, {"quantity": "reaction energy with all the products on the surface, from the layer and the gas apart", "eV": {"r²SCAN+rVV10": -0.77, "optB88-vdW": -0.75, "rev-vdW-DF2": -0.42}, "agreement": "The slab's 3 methods with dispersion agree on the sign, and span 0.35 eV, or 45% of r²SCAN+rVV10's value."}], "states": [{"state": "the reaction's top", "energy_eV": 0.7, "lengths_Å": {"Hf181–O171": 2.13, "Hf181–N183": 2.42, "N183–Ru85": 2.92}, "height_of_its_Hf_above_the_undisturbed_layer's_highest_heavy_atom_Å": 0.2, "bonded_neighbours_Å": {"Ru85": "9 Ru at 2.58 to 2.74", "O171": "C169 1.28, Hf181 2.13", "Hf181": "N192 2.05, N210 2.07, N201 2.08, N183 2.42, O171 2.13, C184 2.75", "N183": "C184 1.42, C182 1.43, Hf181 2.42"}, "bader_charges_e": {"Ru85": 0.08, "O171": -1.29, "Hf181": 2.49, "N183": -1.15}, "work_function_eV": 3.76, "dipole_e_Å": 1.18}, {"state": "the products on the surface", "energy_eV": -0.77, "lengths_Å": {"Hf181–O171": 2.03, "Hf181–N183": 5.52, "N183–Ru85": 2.12}, "height_of_its_Hf_above_the_undisturbed_layer's_highest_heavy_atom_Å": 1.7, "bonded_neighbours_Å": {"Ru85": "N183 2.12, 9 Ru at 2.58 to 2.78", "O171": "C169 1.32, Hf181 2.03", "Hf181": "N201 2.01, N210 2.03, N192 2.04, O171 2.03", "N183": "C182 1.45, C184 1.45, Ru89 2.10, Ru85 2.12"}, "bader_charges_e": {"Ru85": 0.17, "O171": -1.3, "Hf181": 2.46, "N183": -1.06}, "work_function_eV": 2.83, "dipole_e_Å": 1.99}], "notes_on_the_results": {"doubts": ["Its product is a neutral HfC₁₁H₂₇N₃O₂ with no bond to the face or the layer, which could desorb. That wasn't calculated, so its rate isn't that of anything's staying, and leaves out any escape before that product falls back.", "Its product's acid group has another O that could also bond to the Hf. That chelate wasn't searched for, and may be lower."]}}], "rates": {"celsius": [150, 250, 350], "gas_pressure_Pa": 10, "log10_collisions_with_a_site_per_second": [4.1, 4.1, 4.0], "the_whole_molecule": {"vibrations": "estimated", "entropy_of_adsorption_J_per_mol_K_at_250_C_and_1_bar": -215, "desorption": {"log10_prefactor_per_second_at_250_C": 19.1, "arrhenius_activation_energy_eV_at_250_C": {"r²SCAN+rVV10": 1.07, "rev-vdW-DF2": 0.72, "optB88-vdW": 1.16}, "log10_rate_constant_per_second": {"r²SCAN+rVV10": [6.3, 8.7, 10.4], "rev-vdW-DF2": [10.4, 12.1, "at once"], "optB88-vdW": [5.3, 8.0, 9.7], "spread": [5.1, 4.1, null]}}, "log10_share_of_sites_taken_if_it_did_not_react": {"r²SCAN+rVV10": [-2.1, -4.7, -6.3], "rev-vdW-DF2": [-6.3, -8.0, -9.2], "optB88-vdW": [-1.2, -3.9, -5.7], "spread": [5.1, 4.1, 3.5]}}, "reactions": [{"equation": "Hf(NMe₂)₄ → C₈H₂₃HfN₄* + H*, by C–H scission", "note": "By r²SCAN+rVV10 at 150 °C its H could return within a second, so its rate holds only if that H is carried off.", "vibrations": "estimated", "over_its_transition_state_from_the_bound_molecule": {"log10_prefactor_per_second_at_250_C": 10.5, "arrhenius_activation_energy_eV_at_250_C": {"r²SCAN+rVV10": 0.61, "rev-vdW-DF2": 0.62, "optB88-vdW": 0.66}, "log10_rate_constant_per_second": {"r²SCAN+rVV10": [3.2, 4.6, 5.6], "rev-vdW-DF2": [3.1, 4.5, 5.5], "optB88-vdW": [2.6, 4.1, 5.2], "spread": [0.6, 0.5, 0.4]}}, "log10_reverse_rate_constant_per_second": {"r²SCAN+rVV10": [7.7, 8.9, 9.8], "rev-vdW-DF2": [10.2, 10.9, 11.4], "optB88-vdW": [11.2, 11.7, 12.1], "spread": [3.5, 2.8, 2.3]}, "log10_chance_that_a_colliding_molecule_reacts_before_it_leaves": {"r²SCAN+rVV10": [-3.0, -4.1, -4.8], "rev-vdW-DF2": [-7.3, -7.6, -7.8], "optB88-vdW": [-2.7, -3.8, -4.6], "spread": [4.6, 3.8, 3.2]}, "log10_rate_per_site_per_second_if_it_were_the_only_reaction": {"r²SCAN+rVV10": [1.1, -0.1, -0.8], "rev-vdW-DF2": [-3.2, -3.5, -3.7], "optB88-vdW": [1.4, 0.2, -0.6], "spread": [4.6, 3.7, 3.1]}}, {"equation": "Hf(NMe₂)₄ → Hf(NMe₂)₃* + NMe₂*"}, {"equation": "[C₅H₉O₂]* + Hf(NMe₂)₄ → NMe₂* + [C₅H₉O₂]Hf(NMe₂)₃*, where the inhibitor's group is in square brackets", "vibrations": "estimated", "over_its_transition_state_from_the_bound_molecule": {"log10_prefactor_per_second_at_250_C": 7.6, "log10_rate_constant_per_second": {"r²SCAN+rVV10": [-13.7, -9.6, -6.8], "rev-vdW-DF2": [-16.8, -12.1, -9.0], "optB88-vdW": [-17.8, -12.9, -9.6], "spread": [4.1, 3.3, 2.8]}}, "log10_rate_per_site_per_second_if_it_were_the_only_reaction": {"r²SCAN+rVV10": [-15.8, -14.3, -13.2], "rev-vdW-DF2": [-23.1, -20.2, -18.1], "optB88-vdW": [-19.0, -16.8, -15.3], "spread": [7.3, 5.9, 4.9]}}]}}, "run_times": ["annealing of the layer with the learned potential PET-MAD and D3(BJ), 2 runs (180 to 196 atoms): 451 to 747 s each on 16 vCPUs (Intel Xeon).", "search for the precursor's poses on the layer with the learned potential PET-MAD and D3(BJ), 2 runs (217 to 233 atoms): 1,516 to 1,544 s each on 16 vCPUs (AMD EPYC).", "search for the precursor's reaction in the layer with the learned potential PET-MAD and D3(BJ), 7 runs (217 to 233 atoms): 2,988 to 7,359 s each on 16 vCPUs (AMD EPYC, Intel Xeon).", "r²SCAN+rVV10 relaxation of a molecule in the DFT code, with the learned potential PET-MAD choosing the steps (37 atoms): 101 s on 16 vCPUs (AMD EPYC).", "r²SCAN+rVV10 single point of a molecule in the DFT code, with a search for lower electronic states (37 atoms): 54 s on 16 vCPUs (AMD EPYC).", "r²SCAN+rVV10 relaxation, with the learned potential PET-MAD choosing the steps, 14 runs (180 to 233 atoms): 124 to 1,627 s each on 16 vCPUs (AMD EPYC, Intel Xeon).", "anneals by molecular dynamics, and relaxations with a learned potential, and not DFT, 9 runs (217 to 233 atoms): 154 to 224 s each on one shared H100.", "a run of the DFT code that needed more memory, 20 runs (217 to 233 atoms): 314 to 3,200 s each on 16 vCPUs (AMD EPYC, Intel Xeon).", "r²SCAN+rVV10 single point, with a search for lower electronic states, 8 runs (217 to 233 atoms): 1,142 to 5,469 s each on 32 vCPUs (AMD EPYC, Intel Xeon).", "r²SCAN+rVV10 single point, with a search for lower electronic states, 6 runs (180 to 217 atoms): 2,300 to 8,544 s each on 16 vCPUs (AMD EPYC, Intel Xeon).", "r²SCAN+rVV10 search for a saddle in the DFT code, with the learned potential PET-MAD choosing the steps, 7 runs (217 to 233 atoms): 729 to 2,675 s each on 16 vCPUs (AMD EPYC, Intel Xeon).", "r²SCAN+rVV10 held relaxation, with the learned potential PET-MAD choosing the steps, 2 runs (217 to 233 atoms): 277 to 622 s each on 16 vCPUs (AMD EPYC).", "rev-vdW-DF2 single point, with a search for lower electronic states, 8 runs (180 to 217 atoms): 822 to 3,416 s each on 16 vCPUs (AMD EPYC, Intel Xeon).", "optB88-vdW single point, with a search for lower electronic states, 8 runs (180 to 217 atoms): 959 to 4,866 s each on 16 vCPUs (AMD EPYC, Intel Xeon).", "rev-vdW-DF2 single point of a molecule in the DFT code, with a search for lower electronic states (37 atoms): 31 s on 16 vCPUs (AMD EPYC).", "optB88-vdW single point of a molecule in the DFT code, with a search for lower electronic states (37 atoms): 23 s on 16 vCPUs (AMD EPYC).", "rev-vdW-DF2 single point, with a search for lower electronic states, 6 runs (233 atoms): 514 to 1,182 s each on 32 vCPUs (AMD EPYC, Intel Xeon).", "optB88-vdW single point, with a search for lower electronic states, 6 runs (233 atoms): 577 to 3,331 s each on 32 vCPUs (AMD EPYC, Intel Xeon)."]}